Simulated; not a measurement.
{"formula": "Mg8NiPt2", "space_group": "Immm", "property": "electric field gradients and quadrupole couplings", "method": {"name": "r²SCAN", "program": "our DFT code", "known_error": "In our tests on 74 crystals, 83 quadrupole couplings of various elements lay typically 10% from the measured ones, and within 25% four times in five, though small ones can be far off."}, "notes": ["The gradients are for atoms at rest. Vzz is the tensor's principal value of largest size. A coupling is the size of eQVzz/h, for the isotope's tabulated quadrupole moment Q (Stone, IAEA, INDC(NDS)-0833, 2021). A site's number counts its element's sites in the structure's order. The gradients are calculated with harder PAW data than usual, which can change the gradients at elements other than Pt by about a tenth.", "Spin–orbit coupling is left out, which can move the gradients at and beside Pt. In our tests it moved some heavy elements' by next to nothing, and Bi's in Bi₂Se₃ by over half.", "The gradient at Pt is what is left of large parts that cancel. In our repeats of gradients over 0.3 × 10²¹ V/m² that passed our other checks, our DFT code's and VASP's sizes differed by over a quarter at 3 of 36 sites of Pd and 12 of 55 of Pt.", "The gradient at Ni is less sure than the known error says. In our repeats of gradients over 0.3 × 10²¹ V/m² that passed our other checks, our DFT code's and VASP's sizes differed by over a quarter at 17 of 48 sites of Ni and 12 of 44 of Ir, against 4% of all others."], "caution": "Some of these results are doubtful; see the notes after them.", "structure": {"cell": {"a": 4.381, "b": 7.406, "c": 12.117}, "sites": [["Mg", "4g", 0, 0.3138, 0], ["Mg", "4i", 0, 0, 0.1391], ["Mg", "8l", 0, 0.2187, 0.343], ["Ni", "2b", 0, 0.5, 0.5], ["Pt", "4j", 0.5, 0, 0.3037]], "relaxed_in": "r²SCAN", "starting_structure": "a calculated one from the Alexandria database"}, "values": {"sites": {"Mg1": {"Vzz_1e21_V_per_m2": -1.35, "asymmetry": 0.89, "isotope": "25Mg", "quadrupole_coupling_size_MHz": 6.49, "highest_NQR_line_MHz": 1.75}, "Mg2": {"Vzz_1e21_V_per_m2": 1.71, "asymmetry": 0.27, "isotope": "25Mg", "quadrupole_coupling_size_MHz": 8.21, "highest_NQR_line_MHz": 2.43}, "Mg3": {"Vzz_1e21_V_per_m2": 0.84, "asymmetry": 0.43, "isotope": "25Mg", "quadrupole_coupling_size_MHz": 4.06, "highest_NQR_line_MHz": 1.18}, "Ni": {"Vzz_1e21_V_per_m2": 1.38, "asymmetry": 0.34, "isotope": "61Ni", "quadrupole_coupling_size_MHz": 5.4, "highest_NQR_line_MHz": 2.75}}}, "ground_state": {"method": "r²SCAN", "program": "our DFT code", "energy_above_hull_meV_per_atom": 64, "magnetic_order": "none"}, "notes_on_the_results": {"notes": ["At Pt, a coarser mesh of k-points changes the gradient by 22%.", "By Löwdin's projections, Pt's d orbitals hold 9.53 electrons, and dxy + dx²−y² − (dxz + dyz)/2 − dz² is −0.01, with z along the axis of Vzz. These counts move charge from anions to cations, so they compare only between sites with like neighbours, and to about 0.03 electron. A positive imbalance makes Vzz more positive, but uneven p orbitals, which aren't counted, often outweigh it.", "At Mg1, Mg2, Mg3 and Ni, a coarser mesh of k-points may change the gradient by up to a quarter, or by 0.04 × 10²¹ V/m² where it is small.", "Where the asymmetry is near 1, Vzz's sign and axis say little."]}, "run_times": {"this_property": ["Our DFT code, r²SCAN single point with electric field gradients (11 atoms, 960 k-points, 800 eV cutoff): 22 s on 16 vCPUs (AMD EPYC).", "Our DFT code, r²SCAN single point with electric field gradients (11 atoms, 480 k-points, 800 eV cutoff): 2.1 min on 4 vCPUs (Intel Xeon).", "Our DFT code, r²SCAN single point (11 atoms, 480 k-points): 63 s on 4 vCPUs (Intel Xeon).", "Together these used 19 vCPU-minutes."]}}